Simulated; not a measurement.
{"material": "amorphous In₅₂Ga₂₃Sn₁₉Zn₆ oxide", "family": "amorphous oxide semiconductors", "design": {"base": "In", "second": "Sn", "second_percent": 19, "third": "Zn", "third_percent": 6, "fourth": "Ga", "fourth_percent": 23}, "nominal_atomic_percent": {"Ga": 8.97, "In": 20.27, "O": 61.01, "Sn": 7.41, "Zn": 2.34}, "method": "One cell of this glass, which learned potentials quenched from the melt and DFT then relaxed. One cell's values scatter about the glass's. Springs kept the hot anions from pairing. So fast a quench leaves more disorder than a real glass has, and the composition may really crystallise or unmix. VASP then calculated the cells in r²SCAN+rVV10 at one k-point, without spin. A cell counts as relaxed if no force is over 0.15 eV/Å. A learned potential proposes how the ions follow a strain or a field, and directions in which it slides are pinned. That can leave one cell's modulus a fifth too high. The moduli are Voigt's averages, an upper bound. Neighbours are counted within 1.32 times the cation's usual distance to its three nearest anions, and their means are over the cations. The mean bond length averages each kind of bond's median. The formation energy is from the elements' crystals and molecules, whose runs had their own cutoff and k-meshes, with no correction. The electrons' responses are plain r²SCAN's. ε∞ is from our DFT code, by perturbation theory on a 3×3×3 mesh, with the cells as VASP had relaxed them. The ions' part of κ is VASP's, with Born charges from a finite field at one k-point. The spectrum is VASP's, of independent electrons on a 3×3×3 mesh, with the empty bands raised by HSE06's shift. Tauc's line is fitted where α is 30,000 to 200,000 per cm, and no gap is given where it ends well below the cells' lowest transitions. The index is at 633 nm, from our DFT code's ε∞, with that spectrum's dispersion.", "check_against_measurements": {"summary": "Against measurements on dense films and bulk glasses of oxides and oxynitrides, this method's mean error, and its root-mean-square error in a change, were: density 1% low and 5% (45 cases); Young's modulus 18% low and 21% (29 cases); index 1% high and 3% (34 cases); dielectric constant κ 3% low and 37% (76 cases); Tauc gap 13% low and 23% (31 cases, and 1 with no value). Over amorphous materials of all sorts, they were 1% high and 2% for 50 bond lengths, and 1% high and 13% for 53 coordination numbers. No formation energy or thermal conductivity was compared. Those cases had ε∞ from VASP's finite field at one k-point, so the index and κ with our DFT code's ε∞ haven't been compared with measurements.", "properties": {"density": {"bar": "met", "least_change_taken_as_resolved": "12%"}, "Young's modulus": {"bar": "missed, with an error in a change of 21% (23% among films), against a bar of 11% and 64% for predicting no change", "least_change_taken_as_resolved": "26%"}, "refractive index": {"bar": "missed, with an error in a change of 4.1% among films, against a bar of 3.5% and 19% for predicting no change", "least_change_taken_as_resolved": "7%"}, "dielectric constant κ": {"bar": "missed, with an error in a change of 37% (45% among films), against a bar of 15% and 90% for predicting no change", "least_change_taken_as_resolved": "57%"}, "mean bond length": {"bar": "missed, with an error in a change of 2.7% among films, against a bar of 2% and 22% for predicting no change", "least_change_taken_as_resolved": "4%"}, "mean coordination number": {"bar": "missed, with an error in a change of 13% (15% among films), against a bar of 10% and 69% for predicting no change", "least_change_taken_as_resolved": "17%"}}}, "atoms_in_the_cell": {"Ga": 10, "In": 20, "O": 61, "Sn": 7, "Zn": 2}, "density_g_per_cm3": 6.318, "youngs_modulus_gpa": 99.7, "mean_coordination": 5.282, "mean_bond_length_angstrom": 2.067, "formation_energy_ev_per_atom": -1.811, "static_dielectric_constant": 14.466, "refractive_index": 2.105, "bulk_modulus_gpa": 92.263, "shear_modulus_gpa": 37.768, "electronic_dielectric_constant": 4.195, "hse06_gap_between_levels_at_gamma_ev": 2.327, "failures": [], "structure_from_the_learned_potential": {"cubic_cell_side_angstrom": 10.922, "positions_angstrom": {"Ga": [[5.369, 10.701, 10.285], [8.387, 4.163, 10.8], [10.621, 2.159, 4.271], [10.712, 10.29, 3.485], [5.05, 8.847, 5.047], [9.399, 7.097, 7.056], [8.045, 1.452, 5.707], [6.354, 5.329, 1.936], [2.464, 1.996, 3.017], [2.913, 9.524, 3.377]], "In": [[8.61, 4.903, 4.299], [1.995, 8.554, 0.323], [10.053, 10.4, 6.815], [0.727, 5.648, 3.947], [8.909, 7.889, 2.012], [5.519, 3.025, 4.404], [7.067, 9.79, 7.668], [7.264, 7.16, 9.838], [8.302, 0.877, 2.36], [8.455, 1.416, 9.197], [4.945, 0.595, 2.144], [5.053, 1.734, 7.46], [1.225, 6.637, 8.275], [10.23, 3.662, 7.409], [1.925, 0.293, 9.352], [3.059, 4.629, 1.898], [2.878, 4.281, 6.104], [10.921, 2.164, 0.787], [2.106, 1.042, 6.203], [5.289, 8.179, 1.689]], "O": [[8.933, 3.399, 9.242], [9.829, 3.956, 1.102], [1.425, 3.196, 7.381], [6.651, 4.125, 0.513], [5.743, 9.239, 9.173], [0.64, 10.137, 10.677], [1.329, 5.843, 1.901], [4.979, 4.911, 5.732], [10.689, 0.359, 5.035], [6.874, 4.363, 3.425], [0.78, 0.323, 7.651], [6.537, 2.359, 6.112], [2.595, 7.169, 9.857], [3.405, 9.868, 10.034], [2.089, 8.563, 7.534], [7.04, 7.046, 2.126], [3.829, 2.356, 5.833], [9.027, 10.348, 8.751], [5.447, 6.97, 10.83], [10.65, 1.099, 2.588], [2.508, 10.195, 5.19], [8.058, 10.566, 6.043], [9.737, 6.272, 3.128], [3.216, 8.428, 1.876], [5.969, 10.04, 0.981], [0.797, 4.97, 9.861], [6.2, 5.509, 8.684], [3.627, 4.57, 10.722], [2.917, 5.25, 8.065], [8.755, 2.156, 4.155], [4.938, 9.641, 3.418], [1.531, 2.267, 4.565], [4.626, 7.298, 7.702], [4.826, 1.356, 0.169], [10.43, 7.88, 8.646], [9.265, 1.857, 7.1], [1.642, 3.04, 1.767], [2.697, 4.875, 4.095], [6.499, 1.323, 3.233], [4.156, 2.957, 8.843], [6.051, 7.333, 5.068], [3.392, 7.922, 4.687], [5.233, 9.829, 6.557], [10.816, 7.752, 0.631], [9.084, 9.812, 2.765], [1.332, 6.428, 5.808], [8.27, 8.668, 0.053], [4.159, 2.793, 2.801], [10.447, 4.035, 4.86], [1.295, 2.109, 10.065], [10.345, 8.446, 6.023], [10.412, 5.642, 7.543], [2.854, 0.285, 2.485], [0.985, 8.904, 3.544], [3.477, 0.335, 7.848], [8.831, 5.969, 10.729], [7.72, 7.723, 7.78], [8.938, 1.335, 0.38], [8.152, 5.757, 6.143], [4.659, 5.905, 2.375], [6.481, 0.807, 8.795]], "Sn": [[4.299, 6.128, 9.405], [1.534, 8.411, 5.581], [10.791, 5.685, 0.558], [3.944, 9.194, 8.064], [9.966, 9.094, 10.091], [2.289, 3.671, 9.272], [6.238, 6.241, 6.747]], "Zn": [[4.296, 6.203, 4.302], [5.13, 3.154, 10.568]]}}, "structure_relaxed_by_dft": {"cubic_cell_side_angstrom": 10.903, "positions_angstrom": {"Ga": [[5.352, 10.676, 10.272], [8.374, 4.147, 10.79], [10.61, 2.164, 4.265], [10.703, 10.274, 3.479], [5.049, 8.836, 5.039], [9.382, 7.083, 7.016], [8.028, 1.444, 5.686], [6.334, 5.32, 1.923], [2.451, 2.002, 3.014], [2.909, 9.511, 3.365]], "In": [[8.601, 4.875, 4.259], [1.981, 8.537, 0.335], [10.035, 10.374, 6.814], [0.737, 5.648, 3.93], [8.896, 7.888, 2.007], [5.502, 3.023, 4.407], [7.053, 9.768, 7.657], [7.259, 7.146, 9.82], [8.266, 0.867, 2.35], [8.425, 1.417, 9.181], [4.929, 0.61, 2.15], [5.04, 1.718, 7.439], [1.218, 6.629, 8.266], [10.201, 3.657, 7.392], [1.938, 0.3, 9.353], [3.057, 4.625, 1.891], [2.868, 4.262, 6.092], [10.902, 2.147, 0.783], [2.087, 1.038, 6.204], [5.292, 8.17, 1.685]], "O": [[8.925, 3.392, 9.223], [9.811, 3.939, 1.121], [1.417, 3.178, 7.371], [6.628, 4.104, 0.504], [5.738, 9.199, 9.165], [0.627, 10.157, 10.685], [1.352, 5.868, 1.893], [4.974, 4.894, 5.726], [10.685, 0.362, 5.039], [6.85, 4.346, 3.413], [0.775, 0.31, 7.664], [6.534, 2.372, 6.121], [2.603, 7.177, 9.829], [3.402, 9.842, 10.029], [2.095, 8.534, 7.507], [7.038, 7.033, 2.123], [3.826, 2.336, 5.811], [8.992, 10.336, 8.738], [5.446, 6.947, 10.816], [10.657, 1.098, 2.587], [2.488, 10.182, 5.175], [8.043, 10.531, 6.022], [9.73, 6.241, 3.073], [3.227, 8.416, 1.865], [5.986, 10.038, 0.994], [0.797, 4.967, 9.866], [6.197, 5.475, 8.665], [3.621, 4.562, 10.702], [2.907, 5.24, 8.048], [8.737, 2.162, 4.131], [4.931, 9.643, 3.414], [1.54, 2.283, 4.577], [4.625, 7.274, 7.681], [4.779, 1.35, 0.173], [10.427, 7.92, 8.603], [9.251, 1.847, 7.083], [1.617, 3.062, 1.775], [2.697, 4.864, 4.089], [6.48, 1.313, 3.264], [4.137, 2.942, 8.818], [6.054, 7.318, 5.063], [3.388, 7.906, 4.687], [5.221, 9.824, 6.552], [10.806, 7.747, 0.616], [9.062, 9.807, 2.765], [1.319, 6.412, 5.801], [8.256, 8.661, 0.056], [4.155, 2.791, 2.788], [10.439, 4.037, 4.85], [1.301, 2.11, 10.06], [10.322, 8.43, 5.98], [10.383, 5.635, 7.561], [2.829, 0.288, 2.466], [0.983, 8.866, 3.516], [3.468, 0.324, 7.836], [8.817, 5.96, 10.718], [7.704, 7.7, 7.754], [8.911, 1.336, 0.377], [8.152, 5.737, 6.105], [4.643, 5.912, 2.368], [6.452, 0.801, 8.792]], "Sn": [[4.298, 6.11, 9.388], [1.532, 8.39, 5.565], [10.768, 5.676, 0.587], [3.937, 9.164, 8.059], [9.951, 9.098, 10.075], [2.28, 3.669, 9.259], [6.24, 6.212, 6.732]], "Zn": [[4.299, 6.192, 4.296], [5.116, 3.138, 10.54]]}}, "run_times": ["r²SCAN response to a field in our DFT code, 4 runs (100 to 103 atoms): 28 to 44 s each on one H100."]}